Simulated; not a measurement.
{"material": "Cr(110) on B-ended ZrB₂(0001) (aluminium diboride structure)", "family": "metal films on borides", "design": {"metal": "Cr(110)", "substrate": "ZrB2(0001):B"}, "interface": "Cr(110) on B-ended ZrB₂(0001) (aluminium diboride structure)", "metal_structure": "bcc", "model": "A clean film on a clean face, at 0 K. It is strained to a common cell with at least six of its atoms to a layer, and never to a smaller one or a multiple of that, even where the two lattices match, so it usually meets the face at many different sites. The work of adhesion is the work to part them, or twice the metal's surface energy if that is less. The contact angle follows from it by the Young–Dupré equation.", "method": "r²SCAN+rVV10 with PAW at 450 eV, in our DFT code. The learned potential PET-MAD searched for the face's reconstruction and the film's placing, and DFT relaxed the lowest that it found, with the ceramic's lower half held and the film's outer layers rigid. There is no dipole correction. Each material's crystal and surface energy, and an insulator's band edges, were calculated once beforehand, and aren't among this design's timed runs.", "check_against_measurements": {"summary": "The work of adhesion was compared with published wetting, mostly read at second hand (Samsonov 1973, Passerone 2006 and 2007, and others). Nearly all is of liquid drops, whose works were divided by 0.78, the median ratio of the liquids' measured tensions to the calculated surface energies. On 18 pairs, changes were 1.21 J/m² off, against 1.36 for predicting none. All 18 were calculated to wet fully, though 13 were measured at over 90°, perhaps on oxidised faces. Each value is then twice the metal's surface energy, whatever the substrate. With one disputed pair, Cu on TiB₂, the method is no better than predicting no change. The height is unchecked. Those pairs are all on TiB₂, ZrB₂ and HfB₂, so the other borides are unchecked, as are films of Sb, Bi and compounds.", "properties": {"work of adhesion": {"bar": "missed, with an error in a change of 1.21 J/m² where at most 0.45 was allowed, and 55% of signs right where 80% were needed", "least_change_taken_as_resolved": "1.3 J/m²"}}}, "warnings": ["This method makes chromium far too magnetic, with 2.4 to 2.8 μB inside test films and a lattice constant of 2.945 Å in our DFT code, and 2.7 μB and 2.950 Å for the crystal in VASP, against a measured 0.62 μB and 2.884 Å (as quoted by Harris-Lee et al. 2021, arXiv:2103.02532). Held nonmagnetic, in cells of other strains, its surface energy was a quarter higher, and its work to part about 0.1 J/m² higher on three oxides and 1.0 higher on one nitride. So its values needn't be real chromium's.", "The pair was screened for reactions by a potential with no spin, which can miss this metal's."], "caution": "Some of these results are doubtful; see the notes after them.", "work_of_adhesion_J_per_m2": 5.7, "work_to_part_J_per_m2": 5.7, "work_to_part_before_sides_relax_J_per_m2": 6.2, "work_to_part_by_PET_MAD_J_per_m2": 5.62, "contact_angle_degrees": 35, "metal_surface_energy_J_per_m2": 3.13, "ceramic_surface_energy_mean_of_both_faces_J_per_m2": 4.35, "first_layer_above_highest_ceramic_atom_angstrom": 1.8, "first_layer_to_nearest_ceramic_atom": {"Cr–B": {"least_angstrom": 2.07, "mean_angstrom": 2.14}, "Cr–Zr": {"least_angstrom": 3.74, "mean_angstrom": 3.83}}, "area_angstrom2": 69.4, "film_principal_strains": [0.0129, -0.0696], "angle_as_laid_between_film_shortest_in_plane_bond_and_face_shortest_repeat_degrees": 27.0, "k_mesh": [5, 2, 1], "structure_relaxed_by_PET_MAD": {"cell_angstrom": [[4.746, 2.74, 0.0], [-6.328, 10.96, 0.0], [0.0, 0.0, 27.638]], "elements": ["B", "B", "B", "B", "B", "B", "B", "B", "B", "B", "B", "B", "B", "B", "B", "B", "Zr", "Zr", "Zr", "Zr", "Zr", "Zr", "Zr", "Zr", "B", "B", "B", "B", "B", "B", "B", "B", "B", "B", "B", "B", "B", "B", "B", "B", "Zr", "Zr", "Zr", "Zr", "Zr", "Zr", "Zr", "Zr", "B", "B", "B", "B", "B", "B", "B", "B", "B", "B", "B", "B", "B", "B", "B", "B", "Zr", "Zr", "Zr", "Zr", "Zr", "Zr", "Zr", "Zr", "Cr", "Cr", "Cr", "Cr", "Cr", "Cr", "Cr", "Cr", "Cr", "Cr", "Cr", "Cr", "Cr", "Cr", "Cr", "Cr", "Cr", "Cr", "Cr", "Cr", "Cr", "Cr", "Cr", "Cr", "Cr", "Cr", "Cr", "Cr", "Cr", "Cr", "Cr", "Cr", "Cr", "Cr", "Cr", "Cr", "Cr", "Cr", "Cr", "Cr", "Cr", "Cr", "Cr", "Cr", "Cr", "Cr", "Cr", "Cr"], "positions_angstrom": [[-0.047, 9.202, 14.365], [-3.099, 9.174, 14.404], [1.634, 6.426, 14.378], [-1.586, 6.266, 14.264], [3.205, 3.581, 14.366], [-0.113, 3.714, 14.261], [-1.543, 11.895, 14.01], [-4.681, 11.909, 14.4], [-3.116, 7.238, 14.366], [-1.573, 10.176, 14.259], [-1.615, 4.548, 14.011], [-0.057, 7.27, 14.399], [-0.032, 1.904, 14.366], [1.52, 4.534, 14.403], [-4.795, 10.02, 14.378], [-3.046, 12.728, 14.265], [-4.707, 8.218, 12.488], [-3.17, 10.957, 12.484], [-3.198, 5.486, 12.488], [-1.579, 8.221, 12.524], [-1.594, 2.708, 12.489], [0.011, 5.486, 12.482], [-6.31, 10.996, 12.488], [1.585, 2.742, 12.524], [-0.004, 9.134, 10.734], [-3.153, 9.134, 10.735], [1.584, 6.395, 10.735], [-1.585, 6.394, 10.742], [3.163, 3.65, 10.734], [-0.002, 3.651, 10.742], [-1.575, 11.878, 10.726], [1.588, 0.923, 10.735], [-3.157, 7.308, 10.734], [-1.575, 10.049, 10.742], [-1.585, 4.564, 10.726], [-0.008, 7.308, 10.736], [0.005, 1.832, 10.735], [1.58, 4.559, 10.736], [-4.744, 10.047, 10.735], [3.169, 1.831, 10.742], [-4.746, 8.22, 8.962], [-3.164, 10.96, 8.962], [-3.164, 5.48, 8.962], [-1.582, 8.22, 8.962], [-1.582, 2.74, 8.962], [0.0, 5.48, 8.962], [0.0, 0.0, 8.962], [1.582, 2.74, 8.962], [0.0, 9.134, 7.189], [-3.164, 9.134, 7.189], [1.582, 6.394, 7.189], [-1.582, 6.394, 7.189], [3.164, 3.654, 7.189], [0.0, 3.654, 7.189], [-1.582, 11.874, 7.189], [1.582, 0.914, 7.189], [-3.165, 7.307, 7.189], [-1.583, 10.047, 7.189], [-1.583, 4.566, 7.189], [-0.001, 7.307, 7.189], [-0.001, 1.826, 7.189], [1.581, 4.566, 7.189], [-4.747, 10.047, 7.189], [3.163, 1.826, 7.189], [-0.0, 10.96, 5.5], [-3.164, 10.96, 5.5], [1.582, 8.22, 5.5], [-1.582, 8.22, 5.5], [3.164, 5.48, 5.5], [-0.0, 5.48, 5.5], [4.746, 2.74, 5.5], [1.582, 2.74, 5.5], [-1.493, 11.929, 16.045], [0.836, 8.321, 16.098], [-3.456, 15.745, 16.099], [0.944, 13.337, 16.145], [3.139, 9.797, 16.167], [-1.033, 17.012, 16.173], [-1.289, 14.401, 16.098], [0.755, 10.87, 16.1], [3.08, 7.262, 16.046], [-3.72, 13.147, 16.167], [-1.553, 9.404, 16.172], [0.642, 5.854, 16.148], [-2.459, 13.801, 18.082], [-0.349, 10.152, 18.084], [1.802, 6.521, 18.066], [-0.097, 15.158, 18.104], [2.006, 11.521, 18.104], [4.185, 7.899, 18.111], [-0.213, 12.664, 18.066], [1.939, 9.035, 18.082], [-2.282, 16.342, 18.085], [-2.599, 11.29, 18.111], [-0.416, 7.666, 18.105], [-4.646, 14.988, 18.106], [-1.383, 11.988, 20.055], [0.726, 8.335, 20.055], [-3.492, 15.642, 20.055], [0.99, 13.358, 20.055], [3.1, 9.705, 20.055], [-1.119, 17.012, 20.055], [-1.251, 14.5, 20.056], [0.858, 10.847, 20.056], [2.968, 7.193, 20.056], [-3.624, 13.13, 20.056], [-1.515, 9.477, 20.056], [0.595, 5.823, 20.056], [-2.437, 13.815, 22.138], [-0.328, 10.162, 22.138], [1.781, 6.508, 22.138], [-0.064, 15.185, 22.138], [2.045, 11.532, 22.138], [4.154, 7.878, 22.138], [-0.196, 12.673, 22.138], [1.913, 9.02, 22.138], [-2.306, 16.327, 22.138], [-2.569, 11.303, 22.138], [-0.46, 7.65, 22.138], [-4.678, 14.957, 22.138]]}, "structure_relaxed_by_DFT": {"cell_angstrom": [[4.746, 2.74, 0.0], [-6.328, 10.96, 0.0], [0.0, 0.0, 27.638]], "elements": ["B", "B", "B", "B", "B", "B", "B", "B", "B", "B", "B", "B", "B", "B", "B", "B", "Zr", "Zr", "Zr", "Zr", "Zr", "Zr", "Zr", "Zr", "B", "B", "B", "B", "B", "B", "B", "B", "B", "B", "B", "B", "B", "B", "B", "B", "Zr", "Zr", "Zr", "Zr", "Zr", "Zr", "Zr", "Zr", "B", "B", "B", "B", "B", "B", "B", "B", "B", "B", "B", "B", "B", "B", "B", "B", "Zr", "Zr", "Zr", "Zr", "Zr", "Zr", "Zr", "Zr", "Cr", "Cr", "Cr", "Cr", "Cr", "Cr", "Cr", "Cr", "Cr", "Cr", "Cr", "Cr", "Cr", "Cr", "Cr", "Cr", "Cr", "Cr", "Cr", "Cr", "Cr", "Cr", "Cr", "Cr", "Cr", "Cr", "Cr", "Cr", "Cr", "Cr", "Cr", "Cr", "Cr", "Cr", "Cr", "Cr", "Cr", "Cr", "Cr", "Cr", "Cr", "Cr", "Cr", "Cr", "Cr", "Cr", "Cr", "Cr"], "positions_angstrom": [[-0.041, 9.19, 14.34], [-3.112, 9.181, 14.373], [1.622, 6.416, 14.336], [-1.586, 6.28, 14.239], [3.195, 3.591, 14.342], [-0.099, 3.707, 14.238], [-1.55, 11.892, 14.034], [-4.679, 11.896, 14.372], [-3.125, 7.249, 14.342], [-1.579, 10.16, 14.238], [-1.613, 4.548, 14.034], [-0.052, 7.26, 14.372], [-0.029, 1.891, 14.341], [1.515, 4.546, 14.373], [-4.785, 10.024, 14.336], [-3.064, 12.734, 14.239], [-4.712, 8.217, 12.493], [-3.168, 10.958, 12.483], [-3.197, 5.482, 12.492], [-1.583, 8.22, 12.532], [-1.597, 2.712, 12.493], [0.005, 5.483, 12.482], [-6.313, 10.991, 12.494], [1.582, 2.74, 12.533], [-0.003, 9.133, 10.733], [-3.156, 9.132, 10.734], [1.581, 6.392, 10.733], [-1.588, 6.393, 10.741], [3.162, 3.651, 10.733], [-0.004, 3.648, 10.741], [-1.579, 11.876, 10.731], [1.585, 0.921, 10.734], [-3.161, 7.307, 10.733], [-1.576, 10.048, 10.742], [-1.585, 4.565, 10.73], [-0.008, 7.308, 10.734], [0.001, 1.829, 10.734], [1.579, 4.559, 10.735], [-4.745, 10.048, 10.735], [3.167, 1.832, 10.742], [-4.746, 8.22, 8.962], [-3.164, 10.96, 8.962], [-3.164, 5.48, 8.962], [-1.582, 8.22, 8.962], [-1.582, 2.74, 8.962], [0.0, 5.48, 8.962], [0.0, 0.0, 8.962], [1.582, 2.74, 8.962], [0.0, 9.134, 7.189], [-3.164, 9.134, 7.189], [1.582, 6.394, 7.189], [-1.582, 6.394, 7.189], [3.164, 3.654, 7.189], [0.0, 3.654, 7.189], [-1.582, 11.874, 7.189], [1.582, 0.914, 7.189], [-3.165, 7.307, 7.189], [-1.583, 10.047, 7.189], [-1.583, 4.566, 7.189], [-0.001, 7.307, 7.189], [-0.001, 1.826, 7.189], [1.581, 4.566, 7.189], [-4.747, 10.047, 7.189], [3.163, 1.826, 7.189], [-0.0, 10.96, 5.5], [-3.164, 10.96, 5.5], [1.582, 8.22, 5.5], [-1.582, 8.22, 5.5], [3.164, 5.48, 5.5], [-0.0, 5.48, 5.5], [4.746, 2.74, 5.5], [1.582, 2.74, 5.5], [-1.497, 11.926, 16.105], [0.816, 8.306, 16.158], [-3.477, 15.738, 16.16], [0.943, 13.334, 16.186], [3.099, 9.794, 16.206], [-1.047, 16.971, 16.207], [-1.271, 14.407, 16.159], [0.767, 10.882, 16.161], [3.079, 7.261, 16.105], [-3.702, 13.174, 16.206], [-1.516, 9.393, 16.207], [0.639, 5.852, 16.187], [-2.458, 13.81, 18.251], [-0.345, 10.152, 18.251], [1.805, 6.526, 18.239], [-0.084, 15.167, 18.267], [2.017, 11.529, 18.267], [4.177, 7.895, 18.257], [-0.224, 12.661, 18.239], [1.926, 9.034, 18.251], [-2.29, 16.336, 18.251], [-2.597, 11.291, 18.256], [-0.435, 7.658, 18.267], [-4.663, 14.979, 18.267], [-1.385, 11.991, 20.346], [0.724, 8.337, 20.346], [-3.494, 15.644, 20.346], [0.988, 13.361, 20.346], [3.097, 9.707, 20.346], [-1.121, 17.014, 20.346], [-1.253, 14.502, 20.346], [0.856, 10.849, 20.346], [2.966, 7.196, 20.346], [-3.626, 13.132, 20.346], [-1.517, 9.479, 20.346], [0.592, 5.826, 20.346], [-2.44, 13.817, 22.428], [-0.33, 10.164, 22.428], [1.779, 6.511, 22.428], [-0.067, 15.188, 22.428], [2.043, 11.534, 22.428], [4.152, 7.881, 22.428], [-0.198, 12.676, 22.428], [1.911, 9.022, 22.428], [-2.308, 16.329, 22.428], [-2.571, 11.306, 22.428], [-0.462, 7.652, 22.428], [-4.681, 14.959, 22.428]]}, "notes_on_the_results": {"known_limit": "The work to part is the strained film's, while the metal's surface energy is the unstrained one. The contact angle, the cap on the work of adhesion and any interface energy therefore mix the two, and may be biased where the strain changes the film's area by over 5%, as it does in this cell. The size of that bias wasn't calculated. "}, "run_times": ["search of a film's placings with PET-MAD (120 atoms): 60 s on 16 vCPUs (AMD EPYC).", "r²SCAN+rVV10 relaxation of a slab in our DFT code, 2 runs (120 atoms): 885 to 1,057 s each on 60 vCPUs (AMD EPYC).", "r²SCAN+rVV10 relaxation of a slab in our DFT code, 5 runs (48 to 72 atoms): 42 to 245 s each on 16 vCPUs (AMD EPYC, Intel Xeon)."]}